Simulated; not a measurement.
{"formula": "Cr2SiO4", "space_group": "Fddd", "property": "relaxed structure and ground state", "method": {"name": "rev-vdW-DF2", "program": "VASP 6.6.1", "in_general": "The crystal is relaxed with density functional theory in VASP, a plane-wave PAW code, using rev-vdW-DF2, a nonlocal van der Waals functional, with spin. DFT starts from a learned potential's guess (PET-MAD or PET-OMat) where that lies near the starting structure, and from the starting structure too where the guess goes far. A few collinear magnetic orders are tried wherever a moment survives, and the relaxation keeps the starting symmetry unless such an order lowers it. All this is at 0 K, for perfectly ordered crystals, without zero-point energy, spin–orbit coupling or a Hubbard U. VASP gives the energies, forces and stresses, and our own optimiser moves the atoms and the cell, with the stress corrected for the finite cutoff.", "caveats": ["This functional's exchange is a GGA's, which makes a magnetic insulator's gap far too narrow, or closes it. In our test rev-vdW-DF2 gave NiCl₂ 1.0 eV, where HSE06 gave 4.2."]}, "notes": ["This functional's exchange is a GGA's, which makes a magnetic insulator's gap far too narrow, or closes it. In our test rev-vdW-DF2 gave NiCl₂ 1.0 eV, where HSE06 gave 4.2."], "values": {"volume_Å3_per_atom": 10.86, "density_g_per_cm3": 4.28, "formation_energy_eV_per_atom": -2.069, "band_gap_eV": 1.72, "least_direct_gap_eV": 1.74, "magnetic_order": "antiferromagnetic", "net_spin_moment_μB_per_formula_unit": 0.0, "largest_atomic_spin_moment_μB": 2.58}, "structure": {"origin_choice": 2, "cell": {"a": 5.737, "b": 9.618, "c": 11.027}, "sites": [["Cr", "16f", 0.125, 0.5015, 0.125], ["Si", "8a", 0.125, 0.125, 0.125], ["O", "32h", 0.0467, 0.2692, 0.4507]], "relaxed_in": "rev-vdW-DF2", "starting_structure": "a measured one from the Crystallography Open Database", "before_relaxation": {"space_group": "Fddd", "origin_choice": 2, "cell": {"a": 5.701, "b": 9.585, "c": 11.165}, "sites": [["Cr", "16f", 0.125, 0.4815, 0.125], ["Si", "8a", 0.125, 0.125, 0.125], ["O", "32h", 0.0434, 0.2696, 0.4516]]}}, "measured": ["Measured at an unlisted temperature: a = 5.701 Å, b = 9.585 Å and c = 11.165 Å (Miletich et al., Physics and Chemistry of Minerals, 1999; COD 9006641). The relaxed volume is 0.3% smaller. In the measured cell, the relaxed fractional coordinates put every atom within 0.20 Å of its measured place."], "notes_on_the_results": {"notes": ["Relaxed Cr₂SiO₄: space group Fddd, 14 atoms in the primitive cell, 10.86 Å³ per atom, 4.28 g/cm³", "Neighbours: Cr has 4 O (2 at 1.98 and 2 at 2.07 Å) and 1 Cr at 2.38 Å [CrO₄, with angles of 80, 101, 169 and 171°]. Si has 4 O at 1.64 Å [SiO₄ tetrahedron, angles 104 to 119°]. O has 1 Si at 1.64 Å and 2 Cr at 1.98 and 2.07 Å. The shortest Cr–Si distance is 3.10 Å and Si–Si 3.93 Å.", "Formation energy: −2.069 eV per atom, from antiferromagnetic bcc Cr (space group Im-3m), Si (space group Fd-3m) and O₂ molecules.", "Magnetism: antiferromagnetic, with no net moment. Spins are opposed in all of the Cr–Cr pairs at 2.38 Å and in all at 3.11 Å. The spins form alternating (011) layers, 1.8 Å apart. The moments within atomic spheres, whose radii are about 0.4 of each atom's shortest bond and so grow with it, are Cr ±2.58 μB.", "This is the lowest state found from 20 collinear starts. On one structure close to the final one, rougher runs with fewer k-points give the states these energies in meV per Cr, by the share of Cr–Cr pairs that are opposed: this order (all at 2.38 Å, all at 3.11 Å and all at 3.76 Å), −478; all at 2.38 Å, 3/4 at 3.11 Å and half at 3.76 Å, −472; all at 2.38 Å, half at 3.11 Å and all at 3.76 Å, −470; all at 2.38 Å, half at 3.11 Å and none at 3.76 Å, −467; parallel, 0. With each relaxed and with the full k-points, this state lies 341 meV per Cr below parallel spins. The list leaves out further states, from −458 up.", "Band gap (rev-vdW-DF2): 1.72 eV, indirect, from a point near k = (0, 0.33, 0) to a point near k = (0.31, 0.5, 0.63). The least direct gap is 1.74 eV, at Γ. Here k is in the reciprocal axes of the conventional cell."]}, "run_times": {"this_calculation": ["VASP, rev-vdW-DF2 single point, 14 runs (14 atoms, spin-polarised): from 80 s (32 k-points, light settings) to 5.6 min (160 k-points) on 16 vCPUs, summing to 31 min.", "VASP, rev-vdW-DF2 single point, 12 runs (28 atoms, spin-polarised): from 2.6 min (48 k-points, light settings) to 9.2 min (96 k-points) on 32 vCPUs, summing to 55 min.", "The learned potential PET-OMat, finite-difference Hessian to precondition DFT's relaxation, 4 runs: from 9 s (14 atoms) to 14 s (28 atoms) on 4 vCPUs, summing to 46 s.", "VASP, rev-vdW-DF2 relaxation, 2 runs (14 atoms, spin-polarised): 6.5 min (4×4×4 k-mesh, 4 steps) and 9.0 min (32 k-points, 6 steps) on 16 vCPUs (AMD EPYC).", "VASP, rev-vdW-DF2 relaxation, 2 runs (28 atoms, spin-polarised): 18 min (16 k-points, 7 steps) and 41 min (32 k-points, 9 steps) on 32 vCPUs.", "VASP, rev-vdW-DF2 single point with band energies (14 atoms, 192 k-points, bands at 101 k-points, spin-polarised): 7.9 min on 16 vCPUs (Intel Xeon).", "Together these used 76 vCPU-hours."]}}